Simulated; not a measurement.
{"formula": "Nb", "space_group": "Im-3m", "property": "surface energy and work function", "of": {"face": "(1 1 0)", "termination": "Nb, with Nb at 2.34 Å beneath it as cut"}, "method": {"name": "r²SCAN on a slab", "program": "dft", "known_error": "In our r²SCAN tests, work functions were 0.2 eV too low on average and up to 0.7 (37 faces of 16 crystals), and five elements' mean surface energies within 21% of measurement; compounds' are untested."}, "notes": ["The surface stress is rough: in our test on one face of a metal, it went from 0.8 to 1.9 N/m with the mesh and the thickness.", "The cut breaks 51.9 Nb–Nb (2.86 to 3.30 Å) bonds per nm², for the two new faces together.", "The slab is bare and stoichiometric. A learned potential (PET-OMat) chose its cut and starting positions, from which r²SCAN relaxed it. A reconstruction may have been missed, and no other thickness was tried."], "structure": {"cell": {"a": 3.302}, "sites": [["Nb", "2a", 0, 0, 0]], "relaxed_in": "r²SCAN", "starting_structure": "a measured one from the Crystallography Open Database", "slab": {"atoms": 7, "thickness_A": 16.3, "surface_cell": {"a": 2.86, "b": 2.86, "gamma": 109.5}}}, "values": {"surface_energy_J_per_m2": 2.21, "work_function_eV": 4.58, "tensile_surface_stress_averaged_over_directions_N_per_m": 2.6, "outer_atoms_move_out_from_slab_middle_A": {"Nb": -0.1}}, "measured": ["The measured work function is 4.3 ± 0.15 eV, at room temperature, by photoelectric yield, on a polycrystalline film (Eastman, Physical Review B, 1970).", "The measured work function is 3.97 eV, on the (100) face, on a single crystal (quoted by Tran et al., arXiv:1902.07811, 2019).", "The measured work function is 4.96 eV, on the (110) face, at 5 K, by Kelvin probe force spectroscopy, on a clean surface (Alamdary et al., Advanced Materials, 2026).", "Another published value of the work function is 4.63 eV, on the (110) face, on a single crystal (quoted by Tran et al., arXiv:1902.07811, 2019).", "The measured work function is 4.08 eV, on the (111) face, on a single crystal (quoted by Tran et al., arXiv:1902.07811, 2019).", "The measured work function is 4.18 eV, on the (310) face, on a single crystal (quoted by Tran et al., arXiv:1902.07811, 2019).", "The measured work function is 4.29 eV, on the (311) face, on a single crystal (quoted by Tran et al., arXiv:1902.07811, 2019).", "A measured value depends on the face, and on how clean and flat the surface was.", "Measured on Nb (Im-3m): mean surface energy 2.1 J/m² (high temperature, printed temperature unit doubtful).", "Measured on Nb (Im-3m): mean surface energy 2.21 J/m² (at melting point, in vacuum, zero creep).", "Measured: work function 4.63 eV ((110) face)."], "ground_state": {"method": "r²SCAN", "program": "dft", "energy_above_hull_meV_per_atom": 0, "magnetic_order": "none"}, "run_times": {"this_property": ["The learned potential PET-OMat, screening and relaxations of candidate slabs, 3 runs (at most 112 atoms): from 21 s (1 face) to 24 s (7 faces) on 16 vCPUs, summing to 67 s.", "r²SCAN relaxation in a fixed cell, 3 runs (cell with vacuum): from 21 s (7 atoms, 169 k-points, 3 steps) to 2.6 min (24 atoms, 52 k-points, 4 steps) on 16 vCPUs (AMD EPYC), summing to 4.3 min.", "r²SCAN relaxation in a fixed cell (9 atoms, 121 k-points, cell with vacuum, 3 steps): 22 s on 4 vCPUs (AMD EPYC).", "r²SCAN single point, 5 runs: from 10 s (1 atom, 10,108 k-points) to 30 s (7 atoms, 361 k-points, cell with vacuum) on 4 vCPUs (AMD EPYC), summing to 95 s.", "r²SCAN single point, 3 runs: from 24 s (12 atoms, 228 k-points, cell with vacuum) to 59 s (24 atoms, 114 k-points, cell with vacuum) on 16 vCPUs (AMD EPYC), summing to 1.9 min.", "Together these used 2.1 vCPU-hours.", "These runs were for 4 cuts of its faces together."]}}